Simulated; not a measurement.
{"formula": "NaAlO2", "space_group": "R-3m", "property": "refractive index and optical absorption", "method": {"name": "r²SCAN by independent particles, moved to HSE06's gap, without excitons, local fields, phonons or spin–orbit coupling", "program": "dft", "known_error": "In our tests on 54 crystals with direct gaps over 1.2 eV, it missed the refractive index measured below the gap by 3% on average, while Abbe numbers were about a quarter too high, and absorption near the edge was often only half the measured."}, "notes": ["The onsets share the error of HSE06's gap. In our tests on 19 crystals other than halides to which it gave over 6 eV, HSE06 missed the measured gap, mostly an edge of absorption, by 0.65 eV on average, and was usually too narrow.", "The remaining notes are on the crystal's structure and ground state.", "The measured crystal that matches it was made under high pressure, and may be only metastable at normal pressure.", "A real form can lie above another if it is made at high pressure or temperature. DFT can also misrank two forms, as r²SCAN puts rutile above anatase, and hcp Co above bcc.", "The gap in r²SCAN is typically 20 to 30% too narrow, by our tests."], "values": {"refractive_index_at_long_wavelengths": 1.64, "electronic_permittivity": 2.69, "refractive_index_at_589_nm": 1.65, "refractive_index_at_589_nm_by_polarisation": {"across c": 1.66, "along c": 1.64}, "birefringence_at_long_wavelengths": 0.016, "birefringence_at_589_nm": 0.016, "abbe_number": 74, "onset_of_direct_absorption_at_1_per_μm_eV": 6.87, "onset_above_band_gap_eV": 0.01, "onset_of_direct_absorption_at_10_per_μm_eV": 7.29, "direct_absorption_at_589_nm_per_μm": 0, "efficiency_of_an_ideal_solar_cell_0.5_μm_thick_by_direct_absorption_percent": 0.0}, "measured": ["Measured on NaAlO2 (Pna21): refractive index 1.566 (at 589 nm)."], "structure": {"cell": {"a": 2.865, "c": 15.842}, "sites": [["Na", "3a", 0, 0, 0], ["Al", "3b", 0, 0, 0.5], ["O", "6c", 0, 0, 0.2298]], "relaxed_in": "r²SCAN", "starting_structure": "a measured one from the Crystallography Open Database"}, "ground_state": {"method": "r²SCAN", "program": "dft", "energy_above_hull_meV_per_atom": 29, "magnetic_order": "none"}, "notes_on_the_results": {"notes": ["Every transition is moved up by 0.95 eV, which makes the least direct gap 6.86 eV, as in HSE06. That is also its band gap.", "The transition across r²SCAN's least direct gap, at Γ, is allowed: its Kane energy 2|p|²/m is 6.96 eV, as a mean over polarisations (10 across c and 0.00 along c). That is summed over the 2 transitions within about 0.03 eV of the lowest.", "Some polarisation reaches 1 per μm at 6.86 eV, and at 7.05 eV all of them do, a spread of 0.18 eV. By axis, it is first reached at 6.86 eV across c and 7.05 eV along c.", "Up to 14 eV, the mean ε₂, smoothed by 0.1 eV, has a peak of 4.4 at 13.6 eV.", "The remaining notes are on the crystal's structure and ground state.", "The crystal lies 29 meV per atom above another structure of this formula, one from the Materials Project in space group Pna2_1."]}, "run_times": {"this_property": ["HSE06 single point with band energies (4 atoms, 196 k-points, bands at 1 k-point): 5 s on 16 vCPUs (AMD EPYC).", "r²SCAN single point with independent-particle optics (4 atoms, 500 k-points, 23 bands, k·p interpolation between the k-points): 13 s on 4 vCPUs (AMD EPYC).", "r²SCAN single point with independent-particle optics (4 atoms, 500 k-points, 1 k-point for the optics, 8 empty bands): 4 s on 4 vCPUs (AMD EPYC).", "Together these used 2.5 vCPU-minutes."]}}